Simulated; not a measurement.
{"fragment": "TiF2", "formula": "TiF2", "covered_by": "C*, 15 in the cell, or 10.7 a nm²", "face": "Al₃Ti(110)", "about": "Part of a network of reactions for the thermal atomic layer deposition of Al3Ti on itself. The slab was cut from the crystal at rev-vdW-DF2's lattice (a = 3.833, c = 8.610 Å), and is 8.1 Å thick, with its lowest 57% of atoms held and Al outermost. In rev-vdW-DF2 it had the lowest surface energy of 23 endings of 9 low-index faces that aren't polar, each in its smallest cell, at chemical potentials midway between those of the film's equilibria with its two neighbouring solids. In rev-vdW-DF2's tests of this slab with Cl, CO and an adatom, a finer k-mesh than the energies' moved an energy of adsorption by up to 0.03 eV (1.9%), a wider cell (where the site was the same) by 0.007 eV (0.5%), and more held layers by 0.07 eV (4.5%), where the percentages are of those energies' mean size.", "method": "Plane-wave PAW DFT in our DFT code. rev-vdW-DF2 made the structures and vibrations, from starts that learned potentials proposed, and r²SCAN+rVV10, optB88-vdW and RPBE are single points on those structures. optB88-vdW is close kin to rev-vdW-DF2, so their agreement shows little. RPBE has no dispersion, so it binds large fragments too weakly, to the slab and to each other. A star marks what is adsorbed. Energies are electronic, with no zero-point energy unless they say so. PET-MAD ran with D3 dispersion. The slab is Al66Ti18, with its lowest 48 atoms held, in a cell of 1.40 nm² by 22.5 Å, with a dipole correction. Its k-mesh is 2×2 shifted for structures and 3×3 shifted for energies, which are extrapolated from a Gaussian smearing of 0.2 eV. Each energy had a search for lower electronic states. rev-vdW-DF2's also tested for a magnet, and the other methods have spin only where it found one. In a bond or a structure the slab's atoms are marked (s) and the layer's (l), and z is from the slab's highest atom under the layer alone. Atoms count as bonded within 1.22 times the sum of their covalent radii plus 0.1 Å, and hollows of different stacking aren't told apart. Wavenumbers are with the slab held still, so by the reduced mass the stretch of a bond to one of its atoms is too low, by up to about half where that atom is much the lighter. The layer is held still too, so the stretch of a heavy atom's bond to one of its light atoms can be several times too low. The layer's copies are spectators, and whatever the equation names is added to them. Every structure has that same count, which stay whole on the slab but are arranged anew, and its energy is taken against the layer alone, as its own search arranged it, which needn't be the lowest way. What is added can squeeze the spectators into the rest of a small cell, which can cost more than on a wide face at this coverage. Only a metal atom that is added, bare or in a complex, may bond to spectators, and not if one of its ligands is their like. Any other bond to one counts as another species, and so as another step. Whether such a layer would form, or last at a process's temperature, isn't tested here.", "the_layer_alone_in_rev-vdW-DF2": {"copies_by_their_bonds": {"C to 4 Al and 1 Ti": 6, "C to 3 Al and 1 Ti": 4, "C to 4 Al and 2 Ti": 3, "C to 5 Al and 1 Ti": 2}, "copies_under_a_slab_atom": 9, "it_rebuilds_the_face": "It moves atoms of the slab by up to about 1.7 Å."}, "known_errors": ["Against 9 binding energies of H, O and small molecules on Ru, Rh and Ir, derived from measurements, the mean absolute error was 0.33 eV (29% of the mean size) in rev-vdW-DF2, 0.49 (43%) in r²SCAN+rVV10, 0.33 (29%) in optB88-vdW and 0.29 (25%) in RPBE. In rev-vdW-DF2, all of them were too strong. RPBE's error is mostly that of NH₃ and two alkanes, which it binds too weakly or not at all. In rev-vdW-DF2, 7 differences between them of over 0.2 eV (0.61 on average) were 25% off, and 100% had the right sign. So rev-vdW-DF2 missed our pass mark (0.2 eV and 25%, with differences under 50% off and 85% right in sign). Trends between faces are barely tested. No measured case had a halogen, a precursor or a large ligand, or was on Mo or a compound.", "In all 26 whole reactions that were checked against tabulated enthalpies (of metal halides, carbonyls and RuO₄), all four methods put the way from the gaseous precursor to the film too far uphill, by a mean 1.6 to 1.9 eV a molecule (47% to 57% of the mean size). Their spread doesn't show this error, and how it's shared among the steps is unknown.", "That check is of clean faces. Among spectators only two values were checked, water's binding among O on Ru and CO's barrier to burning among O on Rh (with 0.44 of a layer, against the measured 0.5), and the mean absolute error was 0.18 eV (20% of the mean size) in rev-vdW-DF2, 0.33 (37%) in r²SCAN+rVV10, 0.18 (21%) in optB88-vdW and 0.27 (30%) in RPBE. These are too few for a pass.", "A lower arrangement may exist. A fragment that is no step's reactant has seldom had such a start.", "Of 161 random states and tops on covered faces, a search twice as long from another seed found one lower by over 0.1 eV for 29 (18%), by 1.12 eV at most, and only a higher one for 25. It found one for 1 of the 2 that had none.", "In 14 random cases with no spin in the narrower cells, VASP's r²SCAN+rVV10 gave the saddles' heights over their two ends within 0.008 eV of this program's on average (1.0% of their mean size), and 0.04 eV at worst."], "search": "The learned potential PET-MAD relaxed 124 starts, and then 96 changes to the lowest. Some were set aside, as two spectators came within bonding distance (78 starts); it broke up (10 starts); one of the slab's atoms left its site (1 start). Another learned potential relaxed the lowest again. DFT relaxed 3 of the proposed structures.", "reaction": "Ti(solid) + 2 HF(g) → TiF2* + H2(g)", "its_energy_eV": {"covered": {"rev-vdW-DF2": -6.15, "r²SCAN+rVV10": -6.67, "optB88-vdW": -6.26, "RPBE": -5.56, "range": "1.11 eV, 18% of their mean size (0.52 eV without RPBE)", "signs": "agree"}, "clean": {"rev-vdW-DF2": -3.75, "r²SCAN+rVV10": -4.03, "optB88-vdW": -3.96, "RPBE": -3.29}}, "rise_from_the_clean_face_eV": {"rev-vdW-DF2": -2.4, "r²SCAN+rVV10": -2.64, "optB88-vdW": -2.3, "RPBE": -2.27, "range": "0.37 eV, 15% of their mean size (0.34 eV without RPBE)", "signs": "agree"}, "in_rev-vdW-DF2": {"bonded": "Ti to 5 Al and 1 Ti; F to 1 Al (×2); Ti to a spectator's C (×3)", "bonded_on_the_clean_face": "Ti to 4 Al and 1 Ti; F to 1 Al (×2)", "bonds_to_the_slab_Å": {"Ti1–Al(s)": [2.45, 2.76, 2.83, 3.03, 3.2], "Ti1–Ti(s)": [2.92], "F2–Al(s)": [1.79], "F3–Al(s)": [1.79]}, "own_bonds_Å": {"Ti1–F2": 2.1, "Ti1–F3": 2.11}, "bader_charge_e": "not given, as its basins were doubtful", "work_function_eV": {"the_layer_alone": 4.18, "with_it": 4.35}, "to_the_nearest_spectators_Å": ["Ti1–C(l) 1.99", "Ti1–C(l) 2.13", "Ti1–C(l) 2.17"], "structure_Å": "Ti1 0.00 0.00 0.00; F2 -1.19 1.26 1.20; F3 -0.02 -1.46 1.52; Ti(s) -2.05 -0.14 -2.07; Al(s) 0.66 -0.08 -2.36; Al(s) 2.46 -1.89 -0.79; Al(s) -1.98 2.02 -0.22; Al(s) -1.10 -2.47 0.52; Al(s) 2.24 1.96 -0.58; C(l) 1.86 0.02 -0.72; C(l) -0.55 -1.56 -1.35; C(l) -0.67 1.32 -1.58"}, "doubts": ["Some of these results are doubtful; see the notes after them."], "notes_on_the_results": {"doubts": ["TiF2*, with the layer, moves an atom of the slab by about 1.87 Å, so it doesn't simply lie on the face as that was cut.", "In rev-vdW-DF2 2 of 3 starts of TiF2* didn't stay as they were. The lowest of those moved an atom of the surface by 2.4 Å, 0.59 eV above the given state."]}, "run_times": ["a search for a fragment's layers with the learned potential PET-MAD (108 atoms): 3,898 s on 16 vCPUs (AMD EPYC).", "anneals by molecular dynamics, and relaxations with a learned potential, and not DFT (99 atoms): 114 s on one shared H100.", "relaxations with a learned potential, and not DFT, 2 runs (99 to 102 atoms): 2 s each on one shared H100.", "rev-vdW-DF2 relaxation of a slab in our DFT code, 8 runs (99 to 102 atoms): 74 to 258 s each on 16 vCPUs (AMD EPYC, Intel Xeon).", "rev-vdW-DF2 single point on a slab in our DFT code, with a search for lower electronic states, 5 runs (99 to 102 atoms): 23 to 244 s each on 16 vCPUs (AMD EPYC, Intel Xeon).", "a search for a fragment's poses with the learned potential PET-MAD (87 atoms): 446 s on 16 vCPUs (Intel Xeon).", "a search for a fragment's poses among spectators with the learned potential PET-MAD (102 atoms): 1,285 s on 16 vCPUs (Intel Xeon).", "r²SCAN+rVV10 single point on a slab in our DFT code, with a search for lower electronic states, 3 runs (99 to 102 atoms): 96 to 113 s each on 16 vCPUs (AMD EPYC).", "optB88-vdW single point on a slab in our DFT code, with a search for lower electronic states, 3 runs (99 to 102 atoms): 49 to 57 s each on 16 vCPUs (AMD EPYC, Intel Xeon).", "RPBE single point on a slab in our DFT code, with a search for lower electronic states, 3 runs (99 to 102 atoms): 25 to 96 s each on 16 vCPUs (AMD EPYC, Intel Xeon).", "rev-vdW-DF2 force constants of an adsorbate by finite differences in our DFT code (102 atoms): 346 s on 16 vCPUs (Intel Xeon)."]}